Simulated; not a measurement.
{"formula": "Tl2PuI2Br4", "space_group": "C2/m", "property": "Bader charges", "method": {"name": "r²SCAN+U (U = 1 eV on Pu), with Bader's analysis of the density", "program": "our DFT code", "known_error": "In our tests on over 100 crystals, our DFT code's and VASP's mean charges of an element differed by 0.01 e in the median, and by about 0.3 e at most, in perchlorates, where our DFT code's match a calculation with all the electrons."}, "notes": ["A Bader charge is not an oxidation state: in a salt it's usually smaller, and in an alloy it also counts how the atoms share the space.", "Our own script averages the atoms' charges, and gives any maximum of the density on a bond between two like atoms of a non-metal or metalloid to those atoms.", "The values leave out spin–orbit coupling.", "The remaining notes are on the crystal's structure and ground state.", "An order of f orbitals can distort a crystal far more here than it really does.", "r²SCAN+U can choose the wrong magnetic order, or give one to a crystal that really has none."], "caution": "The crystal's structure or ground state is in some doubt; see the notes after the results.", "values": {"mean_charges_e": {"Tl": 0.73, "Pu": 2.01, "I": -0.52, "Br": -0.61}, "mean_basin_volumes_Å3": {"Tl": 35.1, "Pu": 19.8, "I": 49.3, "Br": 39.4}}, "structure": {"cell": {"a": 13.775, "b": 7.618, "c": 7.955, "beta": 123.54}, "sites": [["Tl", "4i", 0.2388, 0, 0.6945], ["Pu", "2a", 0, 0, 0], ["I", "4i", 0.2548, 0, 0.1602], ["Br", "8j", 0.0512, 0.2487, 0.2917]], "relaxed_in": "r²SCAN+U (U = 1 eV on Pu)", "starting_structure": "a calculated one from the Alexandria database"}, "ground_state": {"method": "r²SCAN+U", "program": "our DFT code", "energy_above_hull_meV_per_atom": 67, "magnetic_order": "antiferromagnetic", "kind_of_order_is_decided_in_this_method": false}, "notes_on_the_results": {"notes": ["The remaining notes are on the crystal's structure and ground state.", "The crystal's relaxation began in space group I4/mmm with 9 atoms in the primitive cell, and didn't keep that symmetry.", "The ground state's moments on plutonium are the spins alone, without the orbital moments that spin–orbit coupling brings. The real moments on plutonium, and their order, may be quite different, or they may vanish.", "The magnetic order is undecided, since the lowest states are too close to rank with confidence. The spins lie 7.6 Å or more apart and hardly couple, so they would be paramagnetic at all but the lowest temperatures.", "The gap depends on the order: in r²SCAN+U and on the same k-points, another state, with a net moment of 4.0 μB per formula unit, has a gap that is 0.06 eV narrower."]}, "run_times": {"this_property": ["Our DFT code, r²SCAN+U single point with Bader charges (18 atoms, 60 k-points, spin-polarised): 40 s on 16 vCPUs (AMD EPYC)."]}}